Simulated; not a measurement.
{"formula": "Sc6AsP5", "space_group": "C2/m", "property": "band gap", "method": {"name": "HSE06, without phonons or spin–orbit coupling", "program": "dft", "known_error": "In our tests HSE06 closed several narrow gaps, of up to 0.3 eV, and an optical one of 0.75 eV. A zero can also be false where the real crystal has a lower symmetry."}, "structure": {"cell": {"a": 6.545, "b": 11.336, "c": 6.545, "beta": 109.49}, "sites": [["Sc", "4i", 0.254, 0, 0.7479], ["Sc", "8j", 0.2468, 0.331, 0.7474], ["As", "2a", 0, 0, 0], ["P", "2d", 0, 0.5, 0.5], ["P", "4g", 0, 0.3332, 0], ["P", "4h", 0, 0.1656, 0.5]], "relaxed_in": "r²SCAN", "starting_structure": "a calculated one from the Alexandria database"}, "values": {"band_gap_eV": 0.0}, "ground_state": {"method": "r²SCAN", "program": "dft", "energy_above_hull_meV_per_atom": 3, "band_gap_eV": 0.0, "magnetic_order": "none"}, "run_times": {"this_property": ["HSE06 single point with band energies (12 atoms, 4×4×4 k-mesh, bands at 3 k-points): 21 s on 16 vCPUs (AMD EPYC)."]}}